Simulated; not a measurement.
{"compound": "MnSn(C12H26N2)(C5H5)(CO)2", "formula": "C19H31MnN2O2Sn", "g_per_mol": 493.1, "ligands_with_charges_guessed_from_their_bond_lengths": {"C12H26N2": "CC([N-]C(C)(C)C)C(C)[N-]C(C)(C)C, bound by 2 N", "C5H5": "c1cc[cH-]c1, bound by 5 C", "CO": "[C-]#[O+], bound by 1 C"}, "crystal": "The start is a measured structure (at 100 K, Stephen M. Mansell et al., 2011, doi:10.1021/ic101920x; COD 4324604). Some of its sites were disordered, and only one of each was kept. As it's used here, it's in P2_1/c and is made of molecules, with 4 C19H31MnN2O2Sn in a primitive cell.", "method": "Plane-wave PAW DFT in VASP 6.6.1, at 520 eV, without spin–orbit coupling. rev-vdW-DF2 relaxed the crystal, with its cell and in its starting symmetry unless a mode at Γ proved clearly unstable, and the free molecule. r²SCAN-D4, r²SCAN+rVV10 and, in all but the dearest crystals, PBE0-D4 are single points on those structures. The compound is taken to stay this crystal and to evaporate whole: melting, other crystal forms, the loss of a ligand and decomposition weren't calculated, so a value doesn't show that it can be sublimed. Each molecule is in a cube that keeps it over 9 Å from its images, with a dipole correction. The crystal's k-mesh is 3×1×1 for its energies, in a primitive cell of 6.5×17.7×17.8 Å, and repeats over at least 10.5 Å for its relaxation. PBE0's exact exchange is cut off at 7 Å in both phases. No larger or smaller molecule was tried in the vapour. Its vibrations weren't calculated, so it has no vapour pressure, and the crystal's stability is untested.", "known_errors": ["In a check against measurements, rev-vdW-DF2 met our marks for enthalpies and temperatures, but missed our mark for changes between like compounds. They're mostly halides, carbonyls, cyclopentadienyls and β-diketonates, with no amide or alkoxide. Some vibrations, single points and gases' shapes were redone after its first scores.", "On 69 measured crystals the enthalpy's mean error was 13% in rev-vdW-DF2, 13% in r²SCAN-D4, 19% in r²SCAN+rVV10 and 11% in PBE0-D4, with biases of +8%, +3%, +17% and +3%. Part of that is the measurements', as two of one compound differ by 13% on average, in the 39 that have several. In rev-vdW-DF2 the change between 92 like pairs was off by 14 kJ/mol (81% of its mean size), with the right sign in 40 of the 53 changes of 10 kJ/mol or more.", "On 29, the kelvins at which a measured pressure is reached were off by 8%, 12%, 8% and 12%, in that order of methods, and the pressures by a mean 1.0, 1.6, 1.0 and 1.7 powers of ten. For the 16 metal-organics, hypothetical packings included, log10 of the calculated pressure over the measured one averaged +1.2, +1.9, +0.1 and +2.4, and 9 M(acac)3's entropies of sublimation were 12 to 20% too high, which r²SCAN+rVV10's high enthalpies offset.", "Hypothetical packings were off by 24% in 25 enthalpies and 15% in 6 temperatures, in rev-vdW-DF2. The worst temperature, ZrBr4's, was off by -44%.", "A second DFT program, our DFT code, repeated 44 early crystals' static energies on the same structures. It differed by a mean 1.5% in r²SCAN+rVV10, but was always lower in rev-vdW-DF2: by 4 to 7% for compounds with carbon, and by up to 18% for halides.", "In small crystals, 680 eV (six tested) or finer grids (five) moved the static energies by 0.6% at most. Another 3 Å on the least vacuum and the mesh's least repeat (eleven) moved them by up to 0.3%, or 2% in SbI3. A larger cell for the vibrations moved six crystals' entropies by up to 1.6%, and their lowest optical modes by up to 7%, but in 39 whose first cell had forces of over 0.04 eV/Å it moved the entropy by up to 6%, and in 17 of those a low mode by 10 to 58%. ", "For a random 30 early molecules of over 35 atoms, a longer search of the gas's shapes, from another seed, gained at most 0.6 kJ/mol (0.3% of the static energy). "], "spin": {"net_unpaired_electrons": "0", "about": "No other spin of the crystal's own molecule was calculated."}, "sublimation": [{"change": "MnSn(C12H26N2)(C5H5)(CO)2, crystal → MnSn(C12H26N2)(C5H5)(CO)2, gas", "static_energy_kJ_per_mol": {"rev-vdW-DF2": 143.8, "r²SCAN-D4": 128.7, "r²SCAN+rVV10": 150.3, "PBE0-D4": 123.3, "range": "27.0 kJ/mol, 20% of their mean size"}, "enthalpy_at_298_K_kJ_per_mol_guessed_as_2RT_less": {"rev-vdW-DF2": 138.9, "r²SCAN-D4": 123.8, "r²SCAN+rVV10": 145.3, "PBE0-D4": 118.3, "range": "27.0 kJ/mol, 21% of their mean size"}}], "parts_of_the_first_static_energy_kJ_per_mol": {"parting_the_rigid_molecules_in_rev-vdW-DF2": 151.0, "their_relaxing_in_the_gas_in_rev-vdW-DF2": -7.2, "the_D4_term_of_r²SCAN-D4": 87.1, "the_D4_term_of_PBE0-D4": 139.3}, "in_rev-vdW-DF2": {"mean_bonds_Å": {"measured": {"Mn–C": 2.033, "Sn–N": 2.013, "Mn–Sn": 2.47}, "relaxed_crystal": {"Mn–C": 2.032, "Sn–N": 2.048, "Mn–Sn": 2.486}, "gas": {"Mn–C": 2.03, "Sn–N": 2.05, "Mn–Sn": 2.47}}, "crystal": {"density_g_per_cm3": 1.611, "short_contacts_between_molecules_Å": {"O···H": 2.4, "H···H": 2.12, "C···H": 2.74, "Sn···O": 3.45}, "space_group": "P2_1/c", "hall_symbol": "-P 2ybc", "cell_Å_and_degrees": [6.483, 17.808, 17.687, 90.0, 95.432, 90.0], "fractional_sites": "Sn 0.7585 0.9414 0.2740; Mn 0.9600 0.8655 0.3732; O 0.1819 0.9965 0.4412; O 0.3091 0.8389 0.2825; N 0.7110 0.9427 0.1578; N 0.5843 0.0373 0.2652; C 0.0879 0.9455 0.4126; C 0.1638 0.8509 0.3164; C 0.7617 0.0718 0.1070; C 0.2625 0.0049 0.1841; C 0.8726 0.8201 0.1431; C 0.5096 0.8427 0.0859; C 0.8125 0.9038 0.0314; C 0.6595 0.0748 0.3980; C 0.7249 0.1643 0.2943; C 0.3609 0.1326 0.3209; C 0.6079 0.0120 0.1289; C 0.4731 0.0442 0.1890; C 0.7246 0.8789 0.1053; C 0.5815 0.1012 0.3181; C 0.8808 0.8328 0.4829; C 0.0226 0.7800 0.4555; C 0.6967 0.8332 0.4321; C 0.9235 0.7471 0.3875; C 0.7238 0.7797 0.3728; H 0.8615 0.0890 0.1579; H 0.6779 0.1218 0.0831; H 0.8620 0.0510 0.0649; H 0.2845 0.9439 0.1912; H 0.1745 0.0153 0.1287; H 0.1689 0.0247 0.2289; H 0.0280 0.8442 0.1570; H 0.8867 0.7722 0.1045; H 0.8168 0.7982 0.1959; H 0.5199 0.7955 0.0458; H 0.4490 0.8216 0.1380; H 0.3971 0.8835 0.0592; H 0.7146 0.9467 0.0008; H 0.8215 0.8554 0.9931; H 0.9697 0.9270 0.0439; H 0.5629 0.0290 0.4172; H 0.6552 0.1215 0.4387; H 0.8210 0.0551 0.4003; H 0.8856 0.1435 0.2956; H 0.7235 0.2129 0.3330; H 0.6766 0.1847 0.2365; H 0.2960 0.1549 0.2655; H 0.3647 0.1791 0.3621; H 0.2565 0.0889 0.3393; H 0.5009 0.9983 0.0783; H 0.4490 0.1045 0.1753; H 0.9092 0.8683 0.5328; H 0.1762 0.7661 0.4822; H 0.5600 0.8676 0.4373; H 0.9912 0.7051 0.3526; H 0.6101 0.7668 0.3253"}, "gas": {"MnSn(C12H26N2)(C5H5)(CO)2": {"search": "The learned potential OrbMol-v2 relaxed 32 shaken starts, with any groups turned, and no other isomer tried. DFT relaxed the shape that it has in the crystal's start, and the potential's lowest. They ended within 0.3 kJ/mol. One ring was then turned halfway to its next atom and it was relaxed again, which gained under 0.3 kJ/mol, if anything.", "ligand_atoms_at_bonding_distance": "Sn has 2 N; Mn has 7 C", "dipole_D": 4.19, "structure_Å": "Sn -0.068 0.241 -0.068; Mn 0.863 -2.043 0.048; O 1.305 -1.841 2.951; O 3.624 -1.249 -0.563; N 0.371 2.116 -0.759; N -1.747 1.163 0.674; C 1.129 -1.872 1.788; C 2.505 -1.510 -0.314; C 0.144 3.631 1.202; C -2.726 2.554 -1.145; C 2.132 1.346 -2.270; C 0.381 2.910 -3.113; C 2.132 3.712 -1.498; C -2.483 -0.771 1.982; C -2.253 1.454 3.086; C -4.113 1.028 1.451; C -0.478 3.126 -0.107; C -1.885 2.528 0.139; C 1.232 2.521 -1.886; C -2.634 0.738 1.774; C 0.311 -3.009 -1.789; C -0.863 -2.830 -0.991; C 1.223 -3.816 -1.038; C -0.684 -3.522 0.237; C 0.615 -4.131 0.213; H 0.208 2.807 1.931; H -0.469 4.436 1.643; H 1.158 4.017 1.039; H -2.215 1.985 -1.938; H -2.869 3.589 -1.501; H -3.714 2.104 -0.988; H 2.789 1.059 -1.436; H 2.767 1.617 -3.127; H 1.537 0.465 -2.563; H 1.027 3.229 -3.946; H -0.219 2.049 -3.448; H -0.307 3.739 -2.887; H 2.768 3.449 -0.639; H 1.542 4.603 -1.239; H 2.784 3.979 -2.344; H -2.749 -1.316 1.061; H -3.151 -1.112 2.788; H -1.454 -1.039 2.265; H -2.925 1.153 3.906; H -2.322 2.548 2.982; H -1.221 1.200 3.372; H -4.303 2.103 1.314; H -4.750 0.682 2.280; H -4.421 0.500 0.536; H -0.609 3.986 -0.789; H -2.375 3.168 0.896; H 0.477 -2.612 -2.787; H -1.753 -2.277 -1.285; H 2.212 -4.130 -1.362; H -1.398 -3.572 1.056; H 1.055 -4.731 1.005"}}}, "run_times": ["r²SCAN single point on a molecule, to choose its spin, in VASP (56 atoms): 142 s on 16 vCPUs (AMD EPYC).", "rev-vdW-DF2 relaxation of a crystal and its cell in VASP (224 atoms): 4,185 s on 32 vCPUs (AMD EPYC).", "single points on a crystal, up to r²SCAN+rVV10, in VASP (224 atoms): 1,775 s on 32 vCPUs (AMD EPYC).", "single points on a crystal, up to PBE0, in VASP (224 atoms): 11,495 s on 32 vCPUs (AMD EPYC).", "rev-vdW-DF2 single point on a molecule in its crystal's shape, in VASP (56 atoms): 295 s on 16 vCPUs (AMD EPYC).", "a search of a molecule's shapes, with the learned potential OrbMol-v2 (56 atoms): 274 s on 8 vCPUs (AMD EPYC).", "rev-vdW-DF2 relaxation of a molecule in VASP, 3 runs (56 atoms): 2,522 to 4,077 s each on 16 vCPUs (AMD EPYC, Intel Xeon).", "single points on a molecule, up to r²SCAN+rVV10, in VASP (56 atoms): 1,536 s on 16 vCPUs (AMD EPYC).", "single points on a molecule, up to PBE0, in VASP (56 atoms): 771 s on 16 vCPUs (AMD EPYC)."]}